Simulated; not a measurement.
{"film": "amorphous In–Ga–Zn oxide (In:Ga:Zn = 1:3:2)", "defect": "one added H", "method": "Plane-wave PAW DFT in VASP 6.6.1, with the potentials In_d, Ga_d_GW, Zn, O and H, at 450 eV, in a periodic amorphous cell of about 72 metal atoms, made self-consistent at the one k-point (¼, ¼, ¼). Each run begins with a rough one in PBEsol, which in a charged cell gives a BRMIX warning, as it starts from neutral atoms. Every run is a single point at a structure that r²SCAN relaxed in our DFT code, in a cell that a learned potential had quenched. A defect's structure is a minimum from a search about one site. It needn't be the lowest there, nor its charge the stable one. The cell has one defect for about 100 O, and a uniform background cancels any charge. Its O are matched to the perfect film's by the least movement, which also names any vacant site, and a distance from the defect is from the nearest of that site and its H. r²SCAN and LAK are meta-GGAs, and HSE06 is a screened hybrid. A shift is a core electron's binding energy, as XPS sees it, less its element's mean in the perfect cell. An initial-state shift has no hole, and is that of the depth of r²SCAN's 1s level, for the metals too. A shift with the hole comes from the cost in total energy of taking an electron from one atom's O 1s, In 3d, Ga 2p or Zn 2p shell and out of the cell, while the valence electrons relax, without spin, and the atoms and the other core electrons are held. That cost less the 1s level's depth is set against its mean over eight O, or two atoms of that metal, drawn at random from the perfect cell, and the difference is added to the initial-state shift. A defect's cell is aligned with the perfect one on the levels of the half of the atoms that lie furthest from the defect. The atoms described are any hydroxyl's O, the nearest metal to any H on metal and, where electrons are trapped, the nearby metal or pair of metals whose spheres gain most s electrons in r²SCAN. Beside an H, those must also match the metals that hold the electrons in our DFT code. If that leaves no O or no metal, the most changed one is added, which is that within 4 Å whose 1s level the defect moves most, up or down. In, Ga and Zn count as bonded to O within 2.65, 2.35 and 2.5 Å, and to H within 2.45, 2.2 and 2.25, and H to O within 1.3.", "film's_making": "The film is modelled by 8 cubic, periodic and stoichiometric cells of 168 atoms, with no surface and no hydrogen of their own. A learned potential cooled each from a melt, at 10 K/ps from 1,900 to 700 K, at no pressure. r²SCAN relaxed the cells to zero pressure, though a cube keeps a shear stress of about 1 GPa, and aged them: it put a vacancy (neutral, and +2) or a proton at each O, or a hydride beside each metal atom, relaxed, undid that and relaxed again, and kept any form that was over 0.04 eV lower with no O–O or metal–metal bond. A wider search can still find lower ones. A sputtered or ALD film isn't made so, and its structure may differ.", "known_errors": "An initial-state shift can have the wrong sign beside a defect: in our first 450 or so defects, r²SCAN's hole added 0.4 to 1.0 eV at a hydroxyl, and took 0.3 to 1.0 eV from a metal with trapped electrons, 0.2 ± 0.1 from a hydride's metal and 0.1 ± 0.2 from an O beside a vacancy. Beside a charged defect that was alone, with no free carriers, the shifts would be roughly 0.2 eV higher for each positive charge and lower for each negative one, which can be 100% of them, and that isn't added. The few drawn atoms leave the zero of the shifts with a hole unsure by about 0.04 eV, or 8% of a shift of 0.5 eV. In five defects' cells, a cutoff of 600 eV or four k-points moved r²SCAN's shifts by at most 0.01 eV, or 2% of their mean size. Between gases, such shifts were within about 5% of those of PySCF with all electrons, though each metal had only two or three gases. No larger cell was tried, and no second code has repeated a film.", "lab_check": "Against hydroxyls' measured O 1s shifts in eight crystalline hydroxides and oxyhydroxides, r²SCAN's were 14% (0.16 eV) off on average, mostly too small, which passes our bar of 25%. LAK's and HSE06's were 12% off. In amorphous InGaZnO₄, ZnGa₂O₄ and ZnAl₂O₄, seven separations of O 1s from a metal's line, less the same in that metal's own oxide, were 92% (0.23 eV) off in r²SCAN, which misses that bar, though the sources themselves scatter by 0.1 to 0.3 eV. The shifts of metal–metal bonds in GaSe and InSe had the right sign and were 33% too small, but are too few for a test. No shift at a vacancy or a hydride was checked.", "series": "XPS shifts: added H atoms in amorphous In–Ga–Zn oxide (In:Ga:Zn = 1:3:2)", "cell": {"name": "cell 2, site 142", "atoms_with_no_defect": "In12 Ga36 Zn24 O96", "side_Å": 12.81, "film's_density_g/cm³": 5.48}, "charge": "+1", "hydrogen_is": "a hydroxyl", "atoms_within_4_Å_of_the_defect_or_described_below,_by_their_numbers_in_this_cell,_xyz_in_Å": "H 168: 0.00 0.00 0.00; O 89: -0.58 -0.33 -0.75; O 156: 0.71 0.50 1.27; Zn 65: -0.35 -2.31 -0.76; In 11: -2.24 1.09 -0.13; Ga 12: 1.36 -1.12 1.78; Zn 62: 0.07 0.46 -2.54; O 93: 1.45 -2.25 0.30; In 7: 2.09 1.76 0.10; O 72: 1.41 1.71 -1.86; Ga 22: -0.10 1.76 2.39; O 142: -1.82 1.22 2.02; O 136: -1.12 2.80 -0.47; O 117: 3.14 -0.09 0.46; Ga 33: 3.01 -1.59 -0.71; O 126: -1.65 1.37 -2.76; O 90: 0.24 -1.64 3.20; O 144: 1.06 3.03 1.67; O 141: -2.09 -2.47 1.68; O 128: -3.54 -0.47 -0.89; O 82: -1.73 -2.53 -2.07; O 162: 3.17 -0.54 -2.26", "atoms": [{"line": "O 1s of atom 89", "is": "a hydroxyl's O", "neighbours_(and_how_many_O_each_metal_has)": "Zn at 2.00 Å (4 O), Zn at 2.06 Å (4 O), In at 2.26 Å (5 O); H at 1.000 Å", "from_the_defect_Å": 1.0, "in_the_perfect_film": "Zn at 1.88 Å (4 O), Zn at 1.95 Å (4 O), In at 2.12 Å (5 O)", "moved_from_there_Å": 0.07, "initial-state_shift_in_r²SCAN_eV": 0.78, "of_which_the_change_from_the_perfect_film_eV": 1.4, "shift_with_the_hole_eV": {"r²SCAN": 1.13, "LAK": 1.25, "HSE06": 1.14}}, {"line": "Zn 2p of atom 62", "is": "the most changed metal within 4 Å", "neighbours": "O at 1.94, 1.95, 1.95 and 2.06 Å; nearest metal Ga at 3.10 Å", "from_the_defect_Å": 2.58, "in_the_perfect_film": "O at 1.95, 1.97, 1.98 and 1.99 Å; nearest metal Zn at 3.14 Å", "moved_from_there_Å": 0.13, "initial-state_shift_in_r²SCAN_eV": 0.18, "of_which_the_change_from_the_perfect_film_eV": 0.38, "shift_with_the_hole_eV": {"r²SCAN": 0.17, "LAK": 0.14, "HSE06": 0.22}}], "other_atoms_within_4_Å": {"columns": "the atom (and its neighbours), its distance from the defect in Å, its initial-state shift in r²SCAN, and the change in that from the perfect film, in eV", "rows": ["O 156 (InGa2) 1.54 0.20 0.30", "Zn 65 (4 O) 2.46 0.60 0.08", "In 11 (5 O) 2.49 0.54 0.23", "Ga 12 (4 O) 2.50 0.17 -0.14", "O 93 (Ga2Zn2) 2.69 0.92 -0.24", "In 7 (6 O) 2.74 0.41 0.12", "O 72 (InGaZn) 2.89 -0.03 0.03", "Ga 22 (4 O) 2.97 0.16 0.14", "O 142 (InGa2) 2.98 0.49 0.01", "O 136 (InGaZn) 3.05 -0.15 0.11", "O 117 (In2Ga) 3.18 -0.43 -0.16", "Ga 33 (5 O, was 4 O) 3.48 0.13 -0.20", "O 126 (Ga2Zn) 3.49 0.23 0.21", "O 90 (Ga3) 3.60 0.10 -0.23", "O 144 (InGaZn) 3.62 -0.04 0.08", "O 141 (Ga2Zn) 3.65 0.60 -0.05", "O 128 (In2GaZn) 3.68 0.51 0.03", "O 82 (Ga2Zn) 3.70 -0.13 0.12", "O 162 (Ga3) 3.93 0.20 -0.49"]}, "initial-state_shifts_in_r²SCAN_of_the_cell's_95_O_other_than_a_hydroxyl's": {"mean_change_from_the_perfect_film_of_the_13_within_4_Å_eV": -0.02, "greatest_eV": {"here": 0.96, "at_the_same_sites_in_the_perfect_film": 1.16}, "number_over_+0.8_eV": {"here": 2, "at_the_same_sites_in_the_perfect_film": 2}}, "rough_addition_to_the_shifts_beside_the_defect_if_it_were_alone,_with_no_background_or_free_carriers,_as_a_point_charge_in_the_film's_calculated_static_permittivity_eV": 0.23, "mean_seconds_for_one_hole_on_16_vCPUs,_with_the_last_two_starting_from_r²SCAN's_orbitals": {"the start in PBEsol": 266, "r²SCAN": 442, "LAK": 418, "HSE06": 2640}, "run_times": ["r²SCAN ground state, with core levels and field gradients, in VASP, 2 runs (168 to 169 atoms): 660 to 825 s each on 16 vCPUs (AMD EPYC).", "single points with a core hole in r²SCAN, then LAK, then HSE06, in VASP, 2 runs (169 atoms): 3,364 to 4,173 s each on 16 vCPUs (AMD EPYC, Intel Xeon).", "LAK ground state, with core levels and field gradients, in VASP (169 atoms): 626 s on 16 vCPUs (Intel Xeon).", "HSE06 ground state, with core levels and field gradients, in VASP (169 atoms): 1,915 s on 16 vCPUs (AMD EPYC)."]}